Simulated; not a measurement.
{"material": "ScH₂ on GaAs(110)", "family": "metallic compounds on III–V and II–VI semiconductors", "design": {"semiconductor": "GaAs", "face": "(110)", "contact": "ScH2"}, "name": "ScH₂ on GaAs(110)", "semiconductor": "GaAs", "semiconductor_face": "(110)", "contact": "ScH2", "contact_structure": "relaxed from COD 9009038", "contact_space_group": "Fm-3m", "spin": "none, so any magnetic order is left out", "terminating_element": null, "segregated_element": null, "method": "Periodic cells of alternating semiconductor and contact, each with two interfaces and its own orientation of the contact, which takes the strain. The learned potential PET-MAD chose each cell's endings and arrangement. Our DFT code then relaxed all but the semiconductor's middle in r²SCAN (PAW, 480 eV). A barrier joins r²SCAN's Fermi level to the bulk's HSE06 band edges through the electrostatic potential in that middle, with spin–orbit coupling in the valence edge. It and the interface energy are means of the cell's two interfaces. The interface energy is against the bulk semiconductor and the strained contact, whose strain energy is the learned potential's, at the chemical potentials given, which are in the middle of any range that is left free, and against the pure element for any added atoms. That with no reservoir has each cell at the potentials that favour it least, of those that the two crystals allow. A relaxation has settled once its forces are under 0.12 eV/Å and the next step promises under 0.03 eV, or once they are under 0.35 eV/Å and two steps have gained under 0.03 eV.", "check_against_measurements": {"summary": "This method failed its comparison with measurements on such contacts. Against 47 published barriers of cleanly laid contacts on III–V crystals, nearly all pure metals and two on an antimony-covered face, it was 0.30 eV off (root mean square), and 0.19 eV too low on average. The difference between two contacts on one crystal was 0.22 eV off, which is worse than the 0.17 eV of predicting none, though the difference between two semiconductors under one metal did beat that. These compounds, the ordered alloys and interface energies are unchecked. So these values are this method's, and aren't known to be a real contact's.", "properties": {}}, "notes": ["arsenic's chemical potential is against its layers as r²SCAN relaxed them, which lie much further apart than in grey arsenic", "every interface is clean and at 0 K; the search lets the outer 3 to 4 Å of each crystal mix, which for a reactive metal can take up most or all of the contact, as that may be only 11 Å thick", "the search is short and can miss the lowest arrangement, and the barriers have no image lowering or band bending", "the k-mesh is shifted to leave out the zone's centre, so states at a band's very edge aren't sampled; a negative barrier means that the Fermi level lies in the band, and its size is rough", "VASP supplied the band edges' small steps from the k-mesh to the true extrema, and the spin–orbit shift"], "caution": "Some of these results are doubtful; see the notes after them.", "electron_barrier_eV": 0.59, "hole_barrier_eV": 0.63, "hse06_band_gap_eV": 1.23, "interface_energy_J_per_m2": 0.51, "interface_energy_with_no_reservoir_J_per_m2": 1.31, "values_are": "means over the cells", "cells_without_a_result": 0, "barrier_standard_error_eV": 0.09, "barrier_standard_error_is": "from these cells' scatter", "chemical_potentials_against_the_elements_eV": {"Ga": -0.45, "As": -0.45, "Sc": -1.14, "H": -0.57}, "cells": [{"contact_face": "(100)", "contact_strains_percent": [3.1, -2.8], "area_angstrom2": 68.2, "formula": "H60As46Ga45Sc37", "electron_barrier_eV": 0.35, "hole_barrier_eV": 0.88, "interface_energy_J_per_m2": 0.38, "rough_electron_barriers_at_the_semiconductors_upper_and_lower_faces_from_the_field_in_its_middle_eV": [0.42, 0.27], "k_mesh": [4, 4, 1], "largest_force_eV_per_angstrom": 0.09, "relaxation_settled": true, "thickest_mixed_layer_angstrom": 1.8, "contact_atoms": 97, "contact_atoms_over_3.6_angstrom_from_the_semiconductors": 59, "structure_from_the_learned_potential": {"lattice_angstrom": [[4.01, 5.671, 0.0], [-8.019, 5.671, 0.0], [-0.477, -3.817, 44.013]], "species": ["Sc", "Sc", "Sc", "Sc", "Sc", "Sc", "H", "H", "H", "H", "H", "H", "H", "H", "H", "H", "H", "H", "Sc", "Sc", "Sc", "Sc", "Sc", "Sc", "As", "As", "As", "Ga", "Ga", "Ga", "Sc", "Ga", "Ga", "Ga", "As", "As", "As", "As", "As", "As", "Ga", "Ga", "Ga", "Ga", "Ga", "Ga", "As", "As", "As", "Ga", "As", "Ga", "As", "Ga", "As", "Ga", "As", "Ga", "As", "Ga", "As", "Ga", "As", "Ga", "As", "Ga", "As", "Ga", "As", "Ga", "As", "Ga", "As", "Ga", "As", "Ga", "As", "Ga", "As", "Ga", "As", "Ga", "As", "Ga", "As", "Ga", "As", "Ga", "As", "Ga", "As", "As", "As", "As", "Ga", "Ga", "Ga", "Ga", "Ga", "Ga", "As", "As", "As", "As", "As", "As", "Ga", "Ga", "Ga", "Ga", "Ga", "Ga", "As", "As", "As", "As", "Sc", "Sc", "Sc", "Sc", "Sc", "Sc", "H", "H", "H", "H", "H", "H", "H", "H", "H", "H", "H", "H", "Sc", "Sc", "Sc", "Sc", "Sc", "Sc", "H", "H", "H", "H", "H", "H", "H", "H", "H", "H", "H", "H", "Sc", "Sc", "Sc", "Sc", "Sc", "Sc", "H", "H", "H", "H", "H", "H", "H", "H", "H", "H", "H", "H", "Sc", "Sc", "Sc", "Sc", "Sc", "Sc", "H", "H", "H", "H", "H", "H", "H", "H", "H", "H", "H", "H"], "cartesian_positions_angstrom": [[-6.101, 8.211, -18.443], [-4.105, 11.053, -18.421], [1.263, 7.283, -18.403], [-0.751, 4.446, -18.395], [-3.408, 6.324, -18.378], [-1.414, 9.169, -18.367], [-7.125, 6.802, -17.246], [-5.117, 9.615, -17.24], [-4.362, 4.902, -17.192], [-2.432, 7.715, -17.194], [-2.816, 10.113, -17.198], [0.266, 5.88, -17.192], [0.582, 3.486, -17.19], [-1.753, 3.041, -17.176], [-4.751, 7.264, -17.186], [2.588, 6.318, -17.15], [-0.028, 8.218, -17.13], [-2.065, 5.394, -17.116], [-5.771, 5.863, -16.089], [1.572, 4.852, -16.017], [-0.384, 2.089, -16.006], [-3.825, 8.669, -16.006], [-1.037, 6.827, -15.952], [-3.04, 3.983, -15.887], [-1.503, 9.208, -14.761], [-6.111, 8.091, -14.535], [1.548, 7.186, -14.29], [-4.345, 11.068, -14.319], [-0.643, 4.825, -14.155], [-2.964, 6.085, -13.786], [-5.816, 5.64, -12.975], [-2.333, 8.145, -12.441], [1.929, 2.949, -12.095], [-2.12, 2.586, -12.051], [-4.055, 10.017, -12.032], [-3.814, 4.354, -11.979], [-0.168, 4.117, -11.916], [-5.956, 7.053, -10.135], [-1.959, 7.238, -10.078], [1.93, 6.979, -10.001], [-0.119, 5.643, -9.981], [-4.015, 11.366, -9.974], [-3.845, 5.708, -9.957], [-6.015, 8.506, -8.044], [-2.03, 2.806, -8.018], [-1.978, 8.524, -8.007], [-0.03, 4.212, -8.016], [-3.997, 9.913, -8.021], [-3.993, 4.266, -8.0], [-4.01, 5.671, -6.015], [-2.005, 7.088, -6.015], [0.0, 0.0, -6.015], [-6.015, 7.088, -6.015], [0.0, 5.671, -6.015], [-2.005, 1.418, -6.015], [-2.005, 8.506, -4.01], [-4.01, 4.253, -4.01], [2.005, 2.835, -4.01], [-4.01, 9.924, -4.01], [-2.005, 2.835, -4.01], [0.0, 4.253, -4.01], [-4.01, 5.671, -2.005], [-2.005, 7.088, -2.005], [0.0, 0.0, -2.005], [-6.015, 7.088, -2.005], [0.0, 5.671, -2.005], [-2.005, 1.418, -2.005], [-2.005, 8.506, 0.0], [-4.01, 4.253, 0.0], [2.005, 2.835, 0.0], [-4.01, 9.924, 0.0], [-2.005, 2.835, 0.0], [0.0, 4.253, 0.0], [-4.01, 5.671, 2.005], [-2.005, 7.088, 2.005], [0.0, 0.0, 2.005], [-6.015, 7.088, 2.005], [0.0, 5.671, 2.005], [-2.005, 1.418, 2.005], [-2.005, 8.506, 4.01], [-4.01, 4.253, 4.01], [2.005, 2.835, 4.01], [-4.01, 9.924, 4.01], [-2.005, 2.835, 4.01], [0.0, 4.253, 4.01], [-4.01, 5.671, 6.015], [-2.005, 7.088, 6.015], [0.0, 0.0, 6.015], [-6.015, 7.088, 6.015], [0.0, 5.671, 6.015], [-2.005, 1.418, 6.015], [-4.036, 9.865, 7.942], [-4.009, 4.236, 8.018], [0.019, 4.283, 8.038], [-6.048, 8.48, 8.022], [-1.982, 2.844, 8.056], [-2.003, 8.485, 8.045], [-4.082, 11.26, 9.897], [-4.033, 5.679, 9.984], [0.091, 5.747, 10.01], [-6.098, 6.993, 10.008], [-1.996, 7.05, 10.078], [2.071, 7.184, 10.157], [-4.104, 9.698, 11.79], [-4.058, 4.256, 11.988], [0.126, 4.411, 12.053], [-6.143, 8.332, 12.04], [-2.023, 8.44, 12.109], [-1.911, 3.054, 12.221], [3.37, 5.723, 13.38], [0.625, 5.731, 14.108], [-4.264, 5.207, 14.173], [-6.533, 6.838, 14.155], [-2.053, 7.614, 14.443], [-1.659, 3.06, 14.735], [-4.895, 9.586, 15.13], [-2.507, 10.097, 16.009], [2.736, 6.348, 16.042], [0.735, 3.404, 16.05], [0.091, 8.199, 16.064], [-1.89, 5.379, 16.058], [-4.504, 7.229, 16.085], [-5.559, 5.829, 17.218], [-0.885, 6.771, 17.232], [-0.226, 2.029, 17.243], [-2.926, 3.96, 17.254], [-3.488, 8.64, 17.261], [1.705, 4.914, 17.267], [-1.222, 9.148, 17.28], [-3.836, 11.094, 17.269], [-0.574, 4.409, 17.286], [1.407, 7.25, 17.301], [-3.198, 6.296, 17.305], [-5.932, 8.128, 17.297], [-4.898, 9.621, 18.377], [0.434, 5.824, 18.482], [-1.572, 2.997, 18.484], [-4.235, 4.883, 18.491], [-6.907, 6.766, 18.483], [-2.216, 7.722, 18.504], [-0.564, 4.4, 19.636], [-5.896, 8.202, 19.616], [-3.23, 6.3, 19.64], [1.445, 7.241, 19.635], [-3.912, 11.01, 19.615], [-1.226, 9.136, 19.641], [-2.897, 3.935, 19.688], [-0.229, 2.045, 19.672], [-5.571, 5.828, 19.678], [-0.89, 6.769, 19.692], [1.796, 4.869, 19.656], [-3.582, 8.677, 19.658], [2.782, 6.295, 20.845], [-2.568, 10.08, 20.848], [0.111, 8.188, 20.86], [0.78, 3.463, 20.846], [-4.569, 7.25, 20.846], [-1.895, 5.352, 20.86], [-0.229, 2.043, 22.021], [-5.571, 5.822, 22.018], [-2.896, 3.93, 22.03], [1.78, 4.877, 22.016], [-3.569, 8.658, 22.016], [-0.89, 6.765, 22.032], [1.45, 7.24, 22.068], [-3.904, 11.02, 22.055], [-1.228, 9.132, 22.064], [-0.556, 4.404, 22.068], [-5.905, 8.188, 22.054], [-3.234, 6.296, 22.064], [-4.906, 9.605, 23.23], [-2.228, 7.708, 23.237], [0.445, 5.823, 23.242], [-6.911, 6.769, 23.228], [-4.232, 4.876, 23.236], [-1.558, 2.992, 23.245], [-3.91, 11.023, 24.398], [-1.214, 9.117, 24.404], [1.449, 7.239, 24.42], [-5.913, 8.185, 24.402], [-3.226, 6.282, 24.413], [-0.562, 4.409, 24.428], [1.782, 4.881, 24.46], [-3.572, 8.649, 24.437], [-0.892, 6.758, 24.466], [-0.222, 2.045, 24.46], [-5.575, 5.816, 24.438], [-2.89, 3.937, 24.468]]}, "structure_relaxed_in_r2scan": {"lattice_angstrom": [[4.01, 5.671, 0.0], [-8.019, 5.671, 0.0], [-0.472, -3.805, 43.971]], "species": ["Sc", "Sc", "Sc", "Sc", "Sc", "Sc", "H", "H", "H", "H", "H", "H", "H", "H", "H", "H", "H", "H", "Sc", "Sc", "Sc", "Sc", "Sc", "Sc", "As", "As", "As", "Ga", "Ga", "Ga", "Sc", "Ga", "Ga", "Ga", "As", "As", "As", "As", "As", "As", "Ga", "Ga", "Ga", "Ga", "Ga", "Ga", "As", "As", "As", "Ga", "As", "Ga", "As", "Ga", "As", "Ga", "As", "Ga", "As", "Ga", "As", "Ga", "As", "Ga", "As", "Ga", "As", "Ga", "As", "Ga", "As", "Ga", "As", "Ga", "As", "Ga", "As", "Ga", "As", "Ga", "As", "Ga", "As", "Ga", "As", "Ga", "As", "Ga", "As", "Ga", "As", "As", "As", "As", "Ga", "Ga", "Ga", "Ga", "Ga", "Ga", "As", "As", "As", "As", "As", "As", "Ga", "Ga", "Ga", "Ga", "Ga", "Ga", "As", "As", "As", "As", "Sc", "Sc", "Sc", "Sc", "Sc", "Sc", "H", "H", "H", "H", "H", "H", "H", "H", "H", "H", "H", "H", "Sc", "Sc", "Sc", "Sc", "Sc", "Sc", "H", "H", "H", "H", "H", "H", "H", "H", "H", "H", "H", "H", "Sc", "Sc", "Sc", "Sc", "Sc", "Sc", "H", "H", "H", "H", "H", "H", "H", "H", "H", "H", "H", "H", "Sc", "Sc", "Sc", "Sc", "Sc", "Sc", "H", "H", "H", "H", "H", "H", "H", "H", "H", "H", "H", "H"], "cartesian_positions_angstrom": [[-6.11, 8.204, -18.41], [-4.115, 11.048, -18.381], [1.261, 7.277, -18.372], [-0.752, 4.447, -18.356], [-3.41, 6.317, -18.352], [-1.421, 9.162, -18.357], [-7.126, 6.799, -17.221], [-5.115, 9.603, -17.216], [-4.382, 4.908, -17.165], [-2.435, 7.709, -17.171], [-2.828, 10.094, -17.141], [0.262, 5.889, -17.152], [0.575, 3.489, -17.146], [-1.751, 3.046, -17.139], [-4.755, 7.246, -17.146], [2.581, 6.323, -17.098], [-0.024, 8.225, -17.08], [-2.067, 5.396, -17.046], [-5.791, 5.845, -16.064], [1.57, 4.837, -16.005], [-0.375, 2.104, -16.0], [-3.826, 8.651, -16.011], [-1.038, 6.843, -15.943], [-3.068, 3.98, -15.909], [-1.5, 9.205, -14.733], [-6.085, 8.109, -14.573], [1.579, 7.206, -14.298], [-4.309, 11.095, -14.375], [-0.668, 4.791, -14.182], [-2.996, 6.056, -13.788], [-5.818, 5.662, -12.961], [-2.444, 8.134, -12.486], [1.925, 2.937, -12.117], [-2.128, 2.596, -12.037], [-4.096, 10.046, -12.07], [-3.829, 4.347, -11.952], [-0.17, 4.11, -11.926], [-5.955, 7.064, -10.108], [-1.955, 7.258, -10.097], [1.939, 6.978, -9.983], [-0.124, 5.649, -10.004], [-4.0, 11.358, -9.991], [-3.838, 5.717, -9.966], [-6.015, 8.508, -8.053], [-2.029, 2.81, -8.026], [-1.971, 8.526, -8.022], [-0.028, 4.226, -8.019], [-3.993, 9.917, -8.019], [-3.987, 4.28, -7.995], [-4.01, 5.671, -6.015], [-2.005, 7.088, -6.015], [0.0, 0.0, -6.015], [-6.015, 7.088, -6.015], [0.0, 5.671, -6.015], [-2.005, 1.418, -6.015], [-2.005, 8.506, -4.01], [-4.01, 4.253, -4.01], [2.005, 2.835, -4.01], [-4.01, 9.924, -4.01], [-2.005, 2.835, -4.01], [0.0, 4.253, -4.01], [-4.01, 5.671, -2.005], [-2.005, 7.088, -2.005], [0.0, 0.0, -2.005], [-6.015, 7.088, -2.005], [0.0, 5.671, -2.005], [-2.005, 1.418, -2.005], [-2.005, 8.506, 0.0], [-4.01, 4.253, 0.0], [2.005, 2.835, 0.0], [-4.01, 9.924, 0.0], [-2.005, 2.835, 0.0], [0.0, 4.253, 0.0], [-4.01, 5.671, 2.005], [-2.005, 7.088, 2.005], [0.0, 0.0, 2.005], [-6.015, 7.088, 2.005], [0.0, 5.671, 2.005], [-2.005, 1.418, 2.005], [-2.005, 8.506, 4.01], [-4.01, 4.253, 4.01], [2.005, 2.835, 4.01], [-4.01, 9.924, 4.01], [-2.005, 2.835, 4.01], [0.0, 4.253, 4.01], [-4.01, 5.671, 6.015], [-2.005, 7.088, 6.015], [0.0, 0.0, 6.015], [-6.015, 7.088, 6.015], [0.0, 5.671, 6.015], [-2.005, 1.418, 6.015], [-4.025, 9.864, 7.937], [-4.0, 4.236, 8.018], [0.026, 4.288, 8.03], [-6.042, 8.48, 8.025], [-1.973, 2.842, 8.062], [-1.995, 8.476, 8.057], [-4.076, 11.268, 9.892], [-4.022, 5.664, 10.002], [0.101, 5.744, 10.011], [-6.078, 6.992, 9.987], [-1.988, 7.044, 10.074], [2.076, 7.195, 10.153], [-4.074, 9.705, 11.767], [-4.059, 4.242, 11.996], [0.14, 4.401, 12.035], [-6.124, 8.337, 12.032], [-2.013, 8.424, 12.132], [-1.908, 3.071, 12.251], [3.407, 5.755, 13.353], [0.835, 5.704, 14.073], [-4.258, 5.198, 14.218], [-6.51, 6.847, 14.154], [-2.057, 7.664, 14.507], [-1.646, 3.048, 14.748], [-4.966, 9.609, 15.037], [-2.552, 10.088, 16.044], [2.725, 6.327, 16.104], [0.732, 3.388, 16.114], [0.089, 8.191, 16.084], [-1.879, 5.381, 16.08], [-4.509, 7.252, 16.093], [-5.558, 5.835, 17.177], [-0.879, 6.766, 17.205], [-0.238, 2.01, 17.236], [-2.924, 3.974, 17.207], [-3.499, 8.655, 17.236], [1.706, 4.909, 17.253], [-1.239, 9.155, 17.256], [-3.855, 11.091, 17.266], [-0.571, 4.414, 17.27], [1.399, 7.242, 17.295], [-3.207, 6.301, 17.28], [-5.929, 8.132, 17.289], [-4.906, 9.617, 18.412], [0.426, 5.822, 18.482], [-1.585, 3.006, 18.488], [-4.232, 4.886, 18.474], [-6.908, 6.765, 18.493], [-2.222, 7.723, 18.507], [-0.567, 4.405, 19.626], [-5.896, 8.202, 19.607], [-3.235, 6.304, 19.62], [1.443, 7.241, 19.624], [-3.91, 11.019, 19.608], [-1.229, 9.146, 19.623], [-2.908, 3.942, 19.694], [-0.234, 2.047, 19.681], [-5.568, 5.826, 19.687], [-0.893, 6.771, 19.707], [1.786, 4.874, 19.67], [-3.58, 8.677, 19.669], [2.78, 6.298, 20.832], [-2.569, 10.081, 20.841], [0.108, 8.192, 20.834], [0.778, 3.464, 20.831], [-4.57, 7.252, 20.837], [-1.898, 5.354, 20.847], [-0.229, 2.046, 22.008], [-5.571, 5.828, 22.007], [-2.898, 3.933, 22.011], [1.777, 4.886, 22.003], [-3.568, 8.662, 22.006], [-0.888, 6.77, 22.014], [1.447, 7.245, 22.074], [-3.906, 11.025, 22.067], [-1.227, 9.134, 22.071], [-0.554, 4.409, 22.071], [-5.906, 8.192, 22.064], [-3.239, 6.299, 22.07], [-4.906, 9.608, 23.226], [-2.23, 7.709, 23.235], [0.442, 5.826, 23.248], [-6.911, 6.775, 23.239], [-4.233, 4.88, 23.238], [-1.555, 2.998, 23.245], [-3.914, 11.032, 24.381], [-1.212, 9.121, 24.384], [1.453, 7.244, 24.392], [-5.912, 8.194, 24.379], [-3.232, 6.291, 24.397], [-0.558, 4.415, 24.406], [1.787, 4.892, 24.463], [-3.577, 8.652, 24.437], [-0.889, 6.768, 24.46], [-0.222, 2.052, 24.459], [-5.577, 5.82, 24.44], [-2.893, 3.938, 24.462]]}}, {"contact_face": "(110)", "contact_strains_percent": [-2.8, -2.8], "area_angstrom2": 45.5, "formula": "H43As26Ga25Sc25", "electron_barrier_eV": 0.76, "hole_barrier_eV": 0.47, "interface_energy_J_per_m2": 0.55, "k_mesh": [6, 4, 1], "largest_force_eV_per_angstrom": 0.075, "relaxation_settled": true, "thickest_mixed_layer_angstrom": 1.1, "contact_atoms": 68, "contact_atoms_over_3.6_angstrom_from_the_semiconductors": 41, "structure_from_the_learned_potential": {"lattice_angstrom": [[0.0, 5.671, 0.0], [-8.019, 0.0, 0.0], [-0.551, 1.135, 39.458]], "species": ["Sc", "Sc", "H", "H", "H", "H", "Sc", "H", "H", "H", "H", "Sc", "H", "Sc", "H", "Sc", "As", "Sc", "Ga", "Ga", "As", "Ga", "As", "As", "Ga", "Ga", "Ga", "Ga", "As", "As", "Ga", "As", "Ga", "As", "Ga", "As", "Ga", "As", "Ga", "As", "Ga", "As", "Ga", "As", "Ga", "As", "Ga", "As", "Ga", "As", "Ga", "As", "Ga", "As", "Ga", "As", "Ga", "As", "As", "As", "Ga", "Ga", "Ga", "Ga", "As", "As", "As", "As", "Sc", "Sc", "Sc", "H", "H", "H", "H", "H", "H", "H", "H", "Sc", "Sc", "H", "Sc", "H", "H", "H", "Sc", "Sc", "Sc", "H", "H", "H", "H", "H", "H", "Sc", "Sc", "Sc", "H", "H", "H", "H", "H", "H", "Sc", "Sc", "Sc", "H", "H", "H", "H", "H", "H", "Sc", "Sc", "Sc", "H", "H", "H"], "cartesian_positions_angstrom": [[-7.217, 5.392, -16.49], [-1.872, 3.466, -16.361], [-3.893, 3.474, -16.332], [-5.203, 5.35, -16.336], [-1.199, 5.414, -16.337], [-7.858, 3.509, -16.319], [-4.574, 1.594, -16.32], [-2.551, 1.53, -16.292], [-6.624, 1.661, -16.289], [-1.097, 2.326, -14.934], [-2.526, 4.369, -14.689], [-4.544, 4.397, -14.66], [-3.895, 0.629, -14.557], [-1.827, 0.569, -14.558], [-5.236, 2.491, -14.521], [-7.298, 2.704, -14.476], [-7.067, 5.67, -13.845], [-4.626, 1.359, -12.762], [-2.079, 2.602, -12.507], [-0.401, 4.401, -12.144], [-4.049, 4.284, -11.972], [-6.324, 3.215, -11.758], [-1.969, 1.513, -10.102], [-6.002, 1.364, -10.067], [-0.018, 5.622, -10.062], [-3.886, 5.676, -9.905], [-1.993, 2.829, -8.032], [-6.032, 2.819, -8.04], [-8.021, 4.258, -8.027], [-4.014, 4.219, -7.985], [-4.01, 0.0, -6.015], [-6.015, 1.418, -6.015], [0.0, 0.0, -6.015], [-2.005, 1.418, -6.015], [-2.005, 2.835, -4.01], [-4.01, 4.253, -4.01], [-6.015, 2.835, -4.01], [0.0, 4.253, -4.01], [0.0, 0.0, -2.005], [-2.005, 1.418, -2.005], [-4.01, 0.0, -2.005], [-6.015, 1.418, -2.005], [-6.015, 2.835, 0.0], [0.0, 4.253, 0.0], [-2.005, 2.835, 0.0], [-4.01, 4.253, 0.0], [-4.01, 0.0, 2.005], [-6.015, 1.418, 2.005], [0.0, 0.0, 2.005], [-2.005, 1.418, 2.005], [-2.005, 2.835, 4.01], [-4.01, 4.253, 4.01], [-6.015, 2.835, 4.01], [0.0, 4.253, 4.01], [0.0, 0.0, 6.015], [-2.005, 1.418, 6.015], [-4.01, 0.0, 6.015], [-6.015, 1.418, 6.015], [-0.022, 4.214, 7.945], [-3.998, 4.224, 8.049], [-6.037, 2.866, 8.004], [-1.998, 2.755, 8.095], [-8.026, 5.631, 9.86], [-4.009, 5.868, 9.862], [-6.03, 1.592, 10.074], [-1.944, 1.482, 10.226], [-7.967, 3.966, 11.906], [-4.808, 5.359, 12.159], [-7.797, 0.974, 12.561], [-5.19, 2.722, 12.613], [-2.396, 4.593, 12.823], [-3.188, 2.754, 12.896], [-1.674, 0.75, 13.029], [-6.609, 2.009, 13.691], [-7.162, 5.626, 14.514], [-4.497, 1.832, 14.527], [-5.714, 3.676, 14.524], [-0.448, 1.775, 14.52], [-1.767, 3.702, 14.556], [-7.746, 3.665, 14.577], [-2.457, 1.781, 14.56], [-3.077, 5.51, 14.593], [-5.112, 5.579, 14.687], [-5.78, 0.849, 16.309], [-3.082, 2.713, 16.268], [-0.41, 4.598, 16.258], [-5.091, 2.743, 16.309], [-2.423, 4.617, 16.295], [-7.792, 0.829, 16.288], [-7.109, 2.731, 16.258], [-4.435, 4.631, 16.308], [-1.774, 0.854, 16.265], [-5.759, 3.657, 17.999], [-3.084, 5.55, 17.994], [-0.412, 1.77, 17.978], [-5.1, 5.566, 18.008], [-2.429, 1.784, 17.989], [-7.774, 3.676, 17.987], [-7.118, 5.579, 17.986], [-4.443, 1.803, 18.001], [-1.764, 3.684, 17.992], [-5.756, 0.824, 19.699], [-3.084, 2.713, 19.696], [-0.411, 4.6, 19.687], [-5.1, 2.729, 19.71], [-2.426, 4.62, 19.695], [-7.774, 0.84, 19.681], [-7.116, 2.748, 19.691], [-4.44, 4.631, 19.706], [-1.77, 0.855, 19.69], [-5.753, 3.654, 21.424], [-3.082, 5.545, 21.409], [-0.427, 1.792, 21.359], [-5.096, 5.561, 21.407], [-2.438, 1.78, 21.391], [-7.764, 3.683, 21.397], [-7.1, 5.569, 21.366], [-4.447, 1.804, 21.429], [-1.764, 3.676, 21.41]]}, "structure_relaxed_in_r2scan": {"lattice_angstrom": [[0.0, 5.671, 0.0], [-8.019, 0.0, 0.0], [-0.536, 1.138, 39.478]], "species": ["Sc", "Sc", "H", "H", "H", "H", "Sc", "H", "H", "H", "H", "Sc", "H", "Sc", "H", "Sc", "As", "Sc", "Ga", "Ga", "As", "Ga", "As", "As", "Ga", "Ga", "Ga", "Ga", "As", "As", "Ga", "As", "Ga", "As", "Ga", "As", "Ga", "As", "Ga", "As", "Ga", "As", "Ga", "As", "Ga", "As", "Ga", "As", "Ga", "As", "Ga", "As", "Ga", "As", "Ga", "As", "Ga", "As", "As", "As", "Ga", "Ga", "Ga", "Ga", "As", "As", "As", "As", "Sc", "Sc", "Sc", "H", "H", "H", "H", "H", "H", "H", "H", "Sc", "Sc", "H", "Sc", "H", "H", "H", "Sc", "Sc", "Sc", "H", "H", "H", "H", "H", "H", "Sc", "Sc", "Sc", "H", "H", "H", "H", "H", "H", "Sc", "Sc", "Sc", "H", "H", "H", "H", "H", "H", "Sc", "Sc", "Sc", "H", "H", "H"], "cartesian_positions_angstrom": [[-7.224, 5.392, -16.515], [-1.885, 3.461, -16.389], [-3.904, 3.481, -16.344], [-5.214, 5.343, -16.334], [-1.204, 5.407, -16.34], [-7.856, 3.512, -16.289], [-4.566, 1.601, -16.349], [-2.556, 1.537, -16.286], [-6.633, 1.658, -16.297], [-1.092, 2.328, -14.944], [-2.522, 4.358, -14.714], [-4.526, 4.391, -14.678], [-3.9, 0.628, -14.564], [-1.84, 0.567, -14.581], [-5.211, 2.476, -14.485], [-7.304, 2.714, -14.467], [-7.052, 5.657, -13.868], [-4.587, 1.336, -12.806], [-2.046, 2.614, -12.489], [-0.33, 4.37, -12.116], [-4.038, 4.256, -11.99], [-6.288, 3.163, -11.723], [-1.984, 1.529, -10.103], [-6.01, 1.362, -10.039], [-0.054, 5.641, -10.073], [-3.904, 5.678, -9.926], [-1.999, 2.828, -8.031], [-6.03, 2.831, -8.033], [-8.03, 4.268, -8.025], [-4.011, 4.23, -7.982], [-4.01, 0.0, -6.015], [-6.015, 1.418, -6.015], [0.0, 0.0, -6.015], [-2.005, 1.418, -6.015], [-2.005, 2.835, -4.01], [-4.01, 4.253, -4.01], [-6.015, 2.835, -4.01], [0.0, 4.253, -4.01], [0.0, 0.0, -2.005], [-2.005, 1.418, -2.005], [-4.01, 0.0, -2.005], [-6.015, 1.418, -2.005], [-6.015, 2.835, 0.0], [0.0, 4.253, 0.0], [-2.005, 2.835, 0.0], [-4.01, 4.253, 0.0], [-4.01, 0.0, 2.005], [-6.015, 1.418, 2.005], [0.0, 0.0, 2.005], [-2.005, 1.418, 2.005], [-2.005, 2.835, 4.01], [-4.01, 4.253, 4.01], [-6.015, 2.835, 4.01], [0.0, 4.253, 4.01], [0.0, 0.0, 6.015], [-2.005, 1.418, 6.015], [-4.01, 0.0, 6.015], [-6.015, 1.418, 6.015], [-0.026, 4.222, 7.941], [-3.996, 4.226, 8.044], [-6.044, 2.865, 8.009], [-1.991, 2.745, 8.091], [-8.014, 5.628, 9.877], [-4.0, 5.875, 9.87], [-6.043, 1.591, 10.095], [-1.935, 1.494, 10.212], [-7.988, 3.984, 11.921], [-4.803, 5.336, 12.158], [-7.823, 0.962, 12.645], [-5.168, 2.715, 12.637], [-2.399, 4.59, 12.898], [-3.178, 2.749, 12.914], [-1.711, 0.775, 13.004], [-6.587, 1.99, 13.709], [-7.157, 5.631, 14.476], [-4.499, 1.829, 14.494], [-5.696, 3.676, 14.484], [-0.446, 1.77, 14.481], [-1.752, 3.699, 14.567], [-7.742, 3.669, 14.58], [-2.458, 1.783, 14.568], [-3.073, 5.51, 14.598], [-5.094, 5.572, 14.704], [-5.777, 0.862, 16.303], [-3.081, 2.72, 16.277], [-0.399, 4.596, 16.247], [-5.075, 2.75, 16.293], [-2.419, 4.617, 16.299], [-7.801, 0.824, 16.282], [-7.105, 2.723, 16.24], [-4.434, 4.634, 16.315], [-1.777, 0.854, 16.264], [-5.744, 3.656, 18.008], [-3.079, 5.547, 18.01], [-0.402, 1.767, 17.979], [-5.099, 5.57, 17.999], [-2.427, 1.785, 17.974], [-7.766, 3.676, 17.966], [-7.124, 5.585, 17.986], [-4.45, 1.812, 18.003], [-1.766, 3.688, 18.003], [-5.747, 0.822, 19.696], [-3.077, 2.706, 19.692], [-0.393, 4.592, 19.686], [-5.104, 2.73, 19.716], [-2.415, 4.623, 19.713], [-7.777, 0.841, 19.676], [-7.124, 2.756, 19.688], [-4.447, 4.641, 19.701], [-1.777, 0.87, 19.688], [-5.745, 3.656, 21.42], [-3.079, 5.548, 21.399], [-0.422, 1.802, 21.362], [-5.089, 5.565, 21.42], [-2.443, 1.777, 21.405], [-7.758, 3.686, 21.419], [-7.095, 5.579, 21.354], [-4.46, 1.807, 21.43], [-1.759, 3.67, 21.405]]}}, {"contact_face": "(110)", "contact_strains_percent": [3.1, 3.1], "area_angstrom2": 68.2, "formula": "H59As41Ga38Sc31", "electron_barrier_eV": 0.62, "hole_barrier_eV": 0.6, "interface_energy_J_per_m2": 0.73, "rough_electron_barriers_at_the_semiconductors_upper_and_lower_faces_from_the_field_in_its_middle_eV": [0.77, 0.47], "k_mesh": [4, 4, 1], "largest_force_eV_per_angstrom": 0.05, "relaxation_settled": true, "thickest_mixed_layer_angstrom": 0.0, "contact_atoms": 90, "contact_atoms_over_3.6_angstrom_from_the_semiconductors": 50, "structure_from_the_learned_potential": {"lattice_angstrom": [[4.01, 5.671, 0.0], [-8.019, 5.671, 0.0], [-2.188, 2.645, 39.258]], "species": ["H", "H", "H", "Sc", "H", "H", "H", "Sc", "H", "H", "H", "H", "Sc", "Sc", "H", "H", "Sc", "Sc", "Sc", "Ga", "As", "Ga", "As", "As", "As", "As", "As", "Ga", "Ga", "Ga", "Ga", "Ga", "Ga", "As", "As", "As", "Ga", "As", "Ga", "As", "Ga", "As", "Ga", "As", "Ga", "As", "Ga", "As", "Ga", "As", "Ga", "As", "Ga", "As", "Ga", "As", "Ga", "As", "Ga", "As", "Ga", "As", "Ga", "As", "Ga", "As", "Ga", "As", "Ga", "As", "Ga", "As", "Ga", "As", "Ga", "As", "Ga", "As", "As", "As", "As", "Ga", "Ga", "Ga", "Ga", "As", "Ga", "Ga", "As", "As", "Ga", "As", "Ga", "Ga", "As", "As", "As", "As", "Sc", "Sc", "Sc", "H", "Sc", "H", "H", "H", "H", "H", "Sc", "Sc", "H", "H", "H", "H", "H", "H", "Sc", "Sc", "H", "H", "H", "H", "H", "H", "H", "Sc", "Sc", "Sc", "Sc", "H", "H", "H", "H", "H", "H", "H", "H", "Sc", "Sc", "Sc", "Sc", "H", "H", "H", "H", "H", "H", "H", "H", "Sc", "Sc", "Sc", "Sc", "H", "H", "H", "H", "H", "H", "H", "H", "Sc", "Sc", "Sc", "Sc", "H", "H", "H", "H"], "cartesian_positions_angstrom": [[-0.364, 4.862, -15.559], [-2.933, 2.369, -14.778], [-5.19, 3.939, -14.692], [-1.049, 3.182, -14.675], [-1.019, 1.122, -14.649], [-2.347, 4.743, -14.514], [1.029, 3.622, -14.559], [-3.05, 8.858, -14.507], [-4.996, 8.156, -14.496], [-3.149, 10.978, -14.51], [-3.207, 6.758, -14.469], [-1.004, 6.693, -14.45], [0.944, 6.033, -14.509], [-5.131, 5.944, -14.495], [2.23, 5.176, -13.31], [-6.318, 6.863, -13.154], [-2.138, 5.95, -12.891], [2.012, 3.148, -12.806], [-0.205, 0.613, -12.871], [-2.209, 2.705, -12.154], [-0.165, 4.412, -12.16], [-1.813, 8.46, -12.0], [-4.079, 4.426, -12.014], [-3.847, 9.687, -11.717], [-6.044, 7.273, -10.25], [2.021, 7.051, -10.06], [-1.963, 7.059, -9.964], [-4.102, 5.78, -9.976], [0.006, 5.626, -9.969], [-3.873, 11.374, -9.874], [-6.028, 8.446, -8.08], [-2.011, 2.829, -8.033], [-1.984, 8.538, -7.985], [-4.003, 4.279, -8.038], [0.01, 4.205, -8.01], [-4.02, 9.892, -7.976], [-4.01, 5.671, -6.015], [-2.005, 7.088, -6.015], [0.0, 0.0, -6.015], [-6.015, 7.088, -6.015], [0.0, 5.671, -6.015], [-2.005, 1.418, -6.015], [-2.005, 8.506, -4.01], [-4.01, 4.253, -4.01], [2.005, 2.835, -4.01], [-4.01, 9.924, -4.01], [-2.005, 2.835, -4.01], [0.0, 4.253, -4.01], [-4.01, 5.671, -2.005], [-2.005, 7.088, -2.005], [0.0, 0.0, -2.005], [-6.015, 7.088, -2.005], [0.0, 5.671, -2.005], [-2.005, 1.418, -2.005], [-2.005, 8.506, 0.0], [-4.01, 4.253, 0.0], [2.005, 2.835, 0.0], [-4.01, 9.924, 0.0], [-2.005, 2.835, 0.0], [0.0, 4.253, 0.0], [-4.01, 5.671, 2.005], [-2.005, 7.088, 2.005], [0.0, 0.0, 2.005], [-6.015, 7.088, 2.005], [0.0, 5.671, 2.005], [-2.005, 1.418, 2.005], [-2.005, 8.506, 4.01], [-4.01, 4.253, 4.01], [2.005, 2.835, 4.01], [-4.01, 9.924, 4.01], [-2.005, 2.835, 4.01], [0.0, 4.253, 4.01], [-4.01, 5.671, 6.015], [-2.005, 7.088, 6.015], [0.0, 0.0, 6.015], [-6.015, 7.088, 6.015], [0.0, 5.671, 6.015], [-2.005, 1.418, 6.015], [-3.999, 9.935, 8.002], [-4.019, 4.255, 8.037], [-0.006, 4.255, 8.051], [-6.004, 8.532, 7.997], [-2.022, 2.837, 8.02], [-2.001, 8.499, 8.027], [-4.015, 11.39, 9.975], [-5.993, 7.074, 9.958], [-4.014, 5.639, 10.077], [-0.011, 5.657, 10.093], [1.981, 7.101, 10.024], [-2.013, 7.076, 10.035], [-5.916, 8.64, 11.798], [-3.931, 10.064, 11.967], [-2.082, 2.949, 11.947], [-2.13, 8.327, 12.135], [-3.998, 4.424, 12.204], [0.035, 4.31, 12.207], [1.586, 7.394, 14.07], [-5.324, 7.822, 14.136], [2.775, 5.063, 14.193], [0.16, 2.726, 14.408], [-3.266, 6.002, 14.49], [-7.642, 6.283, 14.494], [-1.018, 8.694, 14.593], [-1.245, 6.467, 14.594], [-5.308, 5.054, 14.702], [1.086, 4.511, 15.184], [-3.494, 4.107, 15.219], [-2.721, 7.783, 15.222], [-6.364, 5.958, 16.09], [-0.144, 5.794, 16.107], [-0.495, 3.753, 16.123], [-4.328, 10.599, 16.15], [-4.152, 6.424, 16.316], [0.277, 1.806, 16.283], [-2.157, 5.198, 16.343], [-0.292, 7.919, 16.358], [-4.098, 8.546, 16.378], [-2.332, 3.025, 16.385], [-2.194, 9.473, 16.366], [1.589, 6.628, 16.655], [-5.726, 7.563, 17.123], [-7.298, 6.406, 18.022], [-3.287, 3.695, 18.023], [-5.2, 9.387, 17.996], [-1.173, 6.5, 17.96], [-1.234, 8.659, 18.057], [2.774, 5.768, 17.982], [-3.184, 5.774, 18.036], [0.781, 2.889, 17.908], [-3.179, 7.868, 18.03], [0.777, 4.987, 17.902], [-5.22, 5.116, 17.983], [-1.211, 2.284, 18.019], [-2.24, 9.35, 19.692], [1.78, 6.48, 19.635], [-4.241, 6.512, 19.665], [-0.191, 3.642, 19.636], [-0.198, 5.765, 19.662], [-4.22, 8.636, 19.715], [-2.208, 2.953, 19.695], [-6.239, 5.778, 19.677], [-2.177, 5.061, 19.659], [-6.222, 7.905, 19.626], [-0.202, 7.898, 19.668], [-4.23, 10.732, 19.688], [-1.209, 6.503, 21.348], [-5.212, 9.309, 21.395], [-3.24, 3.662, 21.342], [-7.235, 6.496, 21.364], [0.798, 2.95, 21.341], [-3.21, 5.768, 21.29], [2.784, 5.775, 21.351], [-1.2, 8.622, 21.33], [-1.196, 2.226, 21.341], [-5.22, 5.077, 21.344], [0.813, 5.049, 21.344], [-3.208, 7.906, 21.375], [-0.215, 3.656, 23.068], [-4.265, 6.452, 22.908], [1.785, 6.499, 23.046], [-2.195, 9.406, 22.943], [-6.249, 5.801, 23.045], [-2.213, 2.95, 22.982], [-4.163, 8.59, 23.154], [-0.177, 5.759, 22.998], [-4.245, 10.717, 23.072], [-0.215, 7.916, 23.084], [-6.218, 7.931, 23.068], [-2.208, 5.078, 22.977]]}, "structure_relaxed_in_r2scan": {"lattice_angstrom": [[4.01, 5.671, 0.0], [-8.019, 5.671, 0.0], [-2.183, 2.626, 39.218]], "species": ["H", "H", "H", "Sc", "H", "H", "H", "Sc", "H", "H", "H", "H", "Sc", "Sc", "H", "H", "Sc", "Sc", "Sc", "Ga", "As", "Ga", "As", "As", "As", "As", "As", "Ga", "Ga", "Ga", "Ga", "Ga", "Ga", "As", "As", "As", "Ga", "As", "Ga", "As", "Ga", "As", "Ga", "As", "Ga", "As", "Ga", "As", "Ga", "As", "Ga", "As", "Ga", "As", "Ga", "As", "Ga", "As", "Ga", "As", "Ga", "As", "Ga", "As", "Ga", "As", "Ga", "As", "Ga", "As", "Ga", "As", "Ga", "As", "Ga", "As", "Ga", "As", "As", "As", "As", "Ga", "Ga", "Ga", "Ga", "As", "Ga", "Ga", "As", "As", "Ga", "As", "Ga", "Ga", "As", "As", "As", "As", "Sc", "Sc", "Sc", "H", "Sc", "H", "H", "H", "H", "H", "Sc", "Sc", "H", "H", "H", "H", "H", "H", "Sc", "Sc", "H", "H", "H", "H", "H", "H", "H", "Sc", "Sc", "Sc", "Sc", "H", "H", "H", "H", "H", "H", "H", "H", "Sc", "Sc", "Sc", "Sc", "H", "H", "H", "H", "H", "H", "H", "H", "Sc", "Sc", "Sc", "Sc", "H", "H", "H", "H", "H", "H", "H", "H", "Sc", "Sc", "Sc", "Sc", "H", "H", "H", "H"], "cartesian_positions_angstrom": [[-0.369, 4.86, -15.616], [-2.906, 2.348, -14.856], [-5.192, 3.953, -14.712], [-1.044, 3.187, -14.69], [-1.082, 1.124, -14.679], [-2.352, 4.733, -14.508], [1.048, 3.76, -14.55], [-3.038, 8.844, -14.56], [-5.011, 8.152, -14.493], [-3.166, 10.986, -14.524], [-3.213, 6.747, -14.444], [-1.013, 6.67, -14.409], [0.93, 6.009, -14.52], [-5.171, 5.994, -14.558], [2.213, 5.201, -13.25], [-6.198, 6.784, -13.01], [-2.144, 5.936, -12.914], [2.018, 3.125, -12.824], [-0.167, 0.619, -12.971], [-2.247, 2.674, -12.16], [-0.182, 4.37, -12.167], [-1.817, 8.455, -12.01], [-4.082, 4.43, -12.04], [-3.84, 9.704, -11.756], [-6.049, 7.278, -10.223], [2.01, 7.057, -10.042], [-1.967, 7.065, -9.956], [-4.103, 5.768, -10.0], [-0.0, 5.621, -9.976], [-3.897, 11.383, -9.899], [-6.026, 8.45, -8.073], [-2.018, 2.829, -8.027], [-1.983, 8.54, -7.983], [-4.005, 4.286, -8.032], [0.005, 4.208, -7.997], [-4.022, 9.9, -7.985], [-4.01, 5.671, -6.015], [-2.005, 7.088, -6.015], [0.0, 0.0, -6.015], [-6.015, 7.088, -6.015], [0.0, 5.671, -6.015], [-2.005, 1.418, -6.015], [-2.005, 8.506, -4.01], [-4.01, 4.253, -4.01], [2.005, 2.835, -4.01], [-4.01, 9.924, -4.01], [-2.005, 2.835, -4.01], [0.0, 4.253, -4.01], [-4.01, 5.671, -2.005], [-2.005, 7.088, -2.005], [0.0, 0.0, -2.005], [-6.015, 7.088, -2.005], [0.0, 5.671, -2.005], [-2.005, 1.418, -2.005], [-2.005, 8.506, 0.0], [-4.01, 4.253, 0.0], [2.005, 2.835, 0.0], [-4.01, 9.924, 0.0], [-2.005, 2.835, 0.0], [0.0, 4.253, 0.0], [-4.01, 5.671, 2.005], [-2.005, 7.088, 2.005], [0.0, 0.0, 2.005], [-6.015, 7.088, 2.005], [0.0, 5.671, 2.005], [-2.005, 1.418, 2.005], [-2.005, 8.506, 4.01], [-4.01, 4.253, 4.01], [2.005, 2.835, 4.01], [-4.01, 9.924, 4.01], [-2.005, 2.835, 4.01], [0.0, 4.253, 4.01], [-4.01, 5.671, 6.015], [-2.005, 7.088, 6.015], [0.0, 0.0, 6.015], [-6.015, 7.088, 6.015], [0.0, 5.671, 6.015], [-2.005, 1.418, 6.015], [-3.998, 9.939, 8.008], [-4.019, 4.257, 8.033], [-0.003, 4.26, 8.046], [-6.004, 8.533, 7.994], [-2.02, 2.845, 8.011], [-2.002, 8.495, 8.026], [-4.019, 11.397, 9.979], [-5.995, 7.082, 9.958], [-4.017, 5.644, 10.071], [-0.004, 5.67, 10.079], [1.987, 7.117, 10.018], [-2.014, 7.079, 10.032], [-5.905, 8.634, 11.81], [-3.934, 10.068, 11.977], [-2.067, 2.963, 11.946], [-2.142, 8.311, 12.157], [-3.995, 4.428, 12.21], [0.052, 4.319, 12.208], [1.614, 7.396, 14.056], [-5.294, 7.831, 14.141], [2.807, 5.079, 14.229], [0.178, 2.732, 14.418], [-3.272, 5.976, 14.514], [-7.63, 6.304, 14.512], [-0.99, 8.64, 14.6], [-1.243, 6.476, 14.62], [-5.266, 5.031, 14.714], [1.136, 4.504, 15.212], [-3.473, 4.062, 15.204], [-2.731, 7.762, 15.214], [-6.313, 5.976, 16.122], [-0.146, 5.78, 16.177], [-0.525, 3.764, 16.053], [-4.308, 10.582, 16.131], [-4.171, 6.415, 16.312], [0.241, 1.802, 16.285], [-2.175, 5.2, 16.328], [-0.274, 7.898, 16.372], [-4.099, 8.548, 16.405], [-2.319, 2.975, 16.416], [-2.17, 9.444, 16.351], [1.634, 6.59, 16.627], [-5.732, 7.577, 17.109], [-7.301, 6.43, 18.026], [-3.29, 3.696, 18.013], [-5.22, 9.379, 17.999], [-1.189, 6.515, 17.954], [-1.231, 8.666, 18.071], [2.782, 5.754, 18.023], [-3.17, 5.762, 18.048], [0.748, 2.875, 17.968], [-3.17, 7.861, 18.027], [0.792, 4.985, 17.922], [-5.216, 5.123, 17.934], [-1.214, 2.246, 18.041], [-2.255, 9.353, 19.685], [1.772, 6.485, 19.648], [-4.271, 6.533, 19.632], [-0.201, 3.637, 19.642], [-0.218, 5.766, 19.63], [-4.204, 8.655, 19.722], [-2.21, 2.958, 19.669], [-6.255, 5.752, 19.651], [-2.171, 5.048, 19.651], [-6.209, 7.898, 19.623], [-0.174, 7.878, 19.653], [-4.226, 10.728, 19.688], [-1.212, 6.501, 21.332], [-5.22, 9.311, 21.371], [-3.253, 3.67, 21.332], [-7.255, 6.506, 21.315], [0.812, 2.956, 21.331], [-3.232, 5.776, 21.234], [2.781, 5.766, 21.339], [-1.22, 8.627, 21.282], [-1.197, 2.222, 21.318], [-5.208, 5.066, 21.327], [0.806, 5.062, 21.304], [-3.214, 7.896, 21.353], [-0.234, 3.658, 22.983], [-4.27, 6.458, 22.869], [1.76, 6.515, 23.013], [-2.22, 9.397, 22.91], [-6.26, 5.796, 22.965], [-2.198, 2.963, 22.955], [-4.174, 8.578, 23.095], [-0.184, 5.733, 22.989], [-4.228, 10.706, 23.027], [-0.222, 7.922, 23.03], [-6.206, 7.915, 23.008], [-2.224, 5.079, 22.924]]}}, {"contact_face": "(100)", "contact_strains_percent": [5.5, -5.0], "area_angstrom2": 91.0, "formula": "H81As51Ga44Sc48", "electron_barrier_eV": 0.64, "hole_barrier_eV": 0.59, "interface_energy_J_per_m2": 0.39, "rough_electron_barriers_at_the_semiconductors_upper_and_lower_faces_from_the_field_in_its_middle_eV": [0.69, 0.59], "k_mesh": [4, 2, 1], "largest_force_eV_per_angstrom": 0.093, "relaxation_settled": true, "thickest_mixed_layer_angstrom": 0.0, "contact_atoms": 129, "contact_atoms_over_3.6_angstrom_from_the_semiconductors": 80, "structure_from_the_learned_potential": {"lattice_angstrom": [[4.01, 5.671, 0.0], [-12.029, 5.671, 0.0], [4.695, -2.109, 37.375]], "species": ["Sc", "Sc", "Sc", "Sc", "Sc", "Sc", "Sc", "Sc", "H", "H", "H", "H", "H", "H", "H", "H", "H", "H", "H", "H", "H", "H", "H", "H", "H", "Sc", "Sc", "Sc", "Sc", "Sc", "Sc", "Sc", "Sc", "As", "As", "As", "As", "As", "As", "As", "Ga", "Ga", "Ga", "Ga", "Ga", "Ga", "Ga", "Ga", "As", "As", "As", "As", "Ga", "As", "Ga", "As", "Ga", "As", "Ga", "As", "Ga", "As", "Ga", "As", "Ga", "As", "Ga", "As", "Ga", "As", "Ga", "As", "Ga", "As", "Ga", "As", "Ga", "As", "Ga", "As", "Ga", "As", "Ga", "As", "Ga", "As", "Ga", "As", "Ga", "As", "Ga", "As", "Ga", "As", "Ga", "As", "Ga", "As", "Ga", "As", "Ga", "As", "Ga", "As", "Ga", "As", "Ga", "As", "As", "As", "As", "As", "Ga", "Ga", "Ga", "Ga", "Ga", "Ga", "Ga", "Ga", "As", "As", "As", "As", "As", "As", "As", "As", "Sc", "Sc", "Sc", "Sc", "Sc", "Sc", "Sc", "Sc", "H", "H", "H", "H", "H", "H", "H", "H", "H", "H", "H", "H", "H", "H", "H", "H", "Sc", "Sc", "Sc", "Sc", "Sc", "Sc", "Sc", "Sc", "H", "H", "H", "H", "H", "H", "H", "H", "H", "H", "H", "H", "H", "H", "H", "H", "Sc", "Sc", "Sc", "Sc", "Sc", "Sc", "Sc", "Sc", "H", "H", "H", "H", "H", "H", "H", "H", "H", "H", "H", "H", "H", "H", "H", "H", "Sc", "Sc", "Sc", "Sc", "Sc", "Sc", "Sc", "Sc", "H", "H", "H", "H", "H", "H", "H", "H", "H", "H", "H", "H", "H", "H", "H", "H"], "cartesian_positions_angstrom": [[-5.591, 7.783, -15.039], [-5.039, 2.84, -15.004], [-10.067, 7.104, -14.992], [-0.545, 3.568, -14.972], [1.459, 6.425, -14.97], [-3.06, 5.674, -14.981], [-7.567, 4.946, -14.969], [-8.076, 9.944, -14.954], [-2.034, 7.153, -13.928], [-4.556, 9.077, -13.892], [-1.828, 4.596, -13.848], [0.457, 5.07, -13.842], [-4.043, 4.17, -13.805], [-4.391, 6.777, -13.842], [-11.089, 5.786, -13.823], [-6.577, 6.424, -13.801], [-9.05, 8.424, -13.782], [-6.271, 3.817, -13.793], [-6.807, 8.747, -13.783], [-8.842, 6.084, -13.78], [0.73, 2.454, -13.753], [2.683, 5.443, -13.748], [-1.586, 2.154, -13.706], [0.206, 7.463, -13.636], [-3.035, 5.827, -12.773], [-5.809, 10.234, -12.815], [-5.252, 5.309, -12.703], [1.719, 3.926, -12.709], [-0.916, 6.054, -12.683], [-3.295, 7.98, -12.631], [-0.276, 1.147, -12.488], [-2.872, 3.217, -12.415], [-7.8, 7.357, -12.44], [-7.546, 4.651, -11.627], [-8.026, 9.908, -11.56], [-0.516, 3.773, -11.453], [-5.886, 7.194, -10.255], [-10.041, 7.276, -10.224], [1.842, 7.05, -10.2], [-2.028, 7.084, -10.206], [-3.967, 5.329, -10.23], [-0.074, 5.587, -9.791], [-7.996, 11.471, -9.718], [-7.987, 5.942, -9.671], [-5.918, 8.476, -8.108], [-2.096, 2.766, -8.07], [-1.953, 8.462, -8.098], [-10.039, 8.509, -8.057], [-4.012, 4.257, -8.038], [-7.961, 4.248, -7.962], [-7.987, 9.871, -7.944], [-0.065, 4.144, -7.905], [-8.019, 5.671, -6.015], [-6.015, 7.088, -6.015], [-4.01, 5.671, -6.015], [-2.005, 7.088, -6.015], [0.0, 0.0, -6.015], [-10.024, 7.088, -6.015], [0.0, 5.671, -6.015], [-2.005, 1.418, -6.015], [-6.015, 8.506, -4.01], [-8.019, 4.253, -4.01], [-6.015, 2.835, -4.01], [-4.01, 4.253, -4.01], [2.005, 2.835, -4.01], [-8.019, 9.924, -4.01], [-2.005, 2.835, -4.01], [0.0, 4.253, -4.01], [-8.019, 5.671, -2.005], [-6.015, 7.088, -2.005], [-4.01, 5.671, -2.005], [-2.005, 7.088, -2.005], [-12.029, 5.671, -2.005], [-10.024, 7.088, -2.005], [0.0, 5.671, -2.005], [-2.005, 1.418, -2.005], [-6.015, 8.506, 0.0], [-8.019, 4.253, 0.0], [-6.015, 2.835, 0.0], [-4.01, 4.253, 0.0], [2.005, 2.835, 0.0], [-8.019, 9.924, 0.0], [-2.005, 2.835, 0.0], [0.0, 4.253, 0.0], [-8.019, 5.671, 2.005], [-6.015, 7.088, 2.005], [-4.01, 5.671, 2.005], [-2.005, 7.088, 2.005], [0.0, 0.0, 2.005], [-10.024, 7.088, 2.005], [0.0, 5.671, 2.005], [-2.005, 1.418, 2.005], [-6.015, 8.506, 4.01], [-8.019, 4.253, 4.01], [-6.015, 2.835, 4.01], [-4.01, 4.253, 4.01], [-10.024, 8.506, 4.01], [-8.019, 9.924, 4.01], [-2.005, 2.835, 4.01], [0.0, 4.253, 4.01], [-8.019, 5.671, 6.015], [-6.015, 7.088, 6.015], [-4.01, 5.671, 6.015], [-2.005, 7.088, 6.015], [0.0, 0.0, 6.015], [-10.024, 7.088, 6.015], [0.0, 5.671, 6.015], [-2.005, 1.418, 6.015], [-0.053, 4.11, 7.938], [-8.062, 9.881, 7.947], [-7.98, 4.209, 7.939], [-3.948, 4.268, 8.0], [-1.906, 8.521, 8.048], [-6.018, 8.525, 8.049], [-10.052, 8.432, 8.114], [-2.048, 2.702, 8.147], [-4.007, 5.97, 9.718], [-7.971, 5.797, 9.726], [-8.014, 11.335, 9.835], [-0.126, 5.459, 9.895], [-1.911, 7.252, 10.164], [-6.016, 7.293, 10.163], [-10.016, 7.116, 10.254], [1.812, 6.921, 10.307], [-0.39, 3.504, 11.57], [-8.056, 9.723, 11.68], [-7.618, 4.469, 11.723], [-3.374, 5.119, 11.867], [-7.862, 7.124, 12.607], [-0.272, 0.886, 12.673], [-3.438, 7.692, 12.726], [-2.8, 2.808, 12.714], [-0.926, 5.706, 12.827], [1.742, 3.645, 12.944], [-5.859, 9.958, 13.014], [-5.5, 4.915, 13.155], [0.146, 7.109, 13.884], [-6.869, 8.477, 13.991], [0.711, 2.176, 13.983], [-8.891, 5.786, 14.005], [-1.554, 1.824, 13.977], [2.677, 5.156, 13.991], [-9.052, 8.122, 14.013], [-2.174, 6.754, 14.043], [-7.124, 11.164, 14.053], [-2.438, 9.06, 14.068], [-1.869, 4.276, 14.058], [-4.632, 8.772, 14.082], [-4.458, 6.432, 14.079], [-6.744, 6.17, 14.087], [0.422, 4.73, 14.083], [-4.14, 3.777, 14.124], [1.416, 6.099, 15.205], [-8.113, 9.649, 15.221], [-10.107, 6.802, 15.224], [-1.135, 8.119, 15.234], [-3.161, 5.302, 15.247], [-0.579, 3.254, 15.231], [-7.667, 4.613, 15.266], [-5.667, 7.466, 15.261], [-9.106, 8.213, 16.392], [0.4, 4.66, 16.396], [-2.156, 6.723, 16.404], [-4.634, 8.871, 16.422], [-7.126, 11.045, 16.397], [-1.594, 1.831, 16.379], [-4.14, 3.895, 16.415], [-6.666, 6.039, 16.423], [-6.907, 8.556, 16.459], [2.661, 5.025, 16.436], [0.143, 7.104, 16.44], [-6.402, 3.535, 16.462], [-8.883, 5.718, 16.462], [0.653, 2.178, 16.442], [-1.871, 4.273, 16.441], [-4.391, 6.392, 16.468], [-0.351, 0.762, 17.613], [-2.87, 2.858, 17.614], [-5.397, 4.972, 17.622], [-7.886, 7.129, 17.635], [1.656, 3.595, 17.605], [-0.871, 5.694, 17.615], [-3.389, 7.808, 17.636], [-5.881, 9.963, 17.62], [2.653, 5.0, 18.78], [0.128, 7.114, 18.786], [-6.395, 3.56, 18.802], [-8.886, 5.704, 18.797], [0.649, 2.168, 18.786], [-1.875, 4.272, 18.787], [-4.394, 6.399, 18.8], [-6.878, 8.539, 18.797], [-7.129, 11.028, 18.831], [-1.616, 1.802, 18.828], [-4.135, 3.91, 18.833], [-6.634, 6.053, 18.843], [-9.136, 8.198, 18.834], [0.391, 4.635, 18.823], [-2.128, 6.75, 18.836], [-4.634, 8.889, 18.845], [-0.617, 3.214, 20.003], [-3.135, 5.333, 19.998], [-5.629, 7.477, 20.025], [-8.129, 9.606, 20.003], [1.392, 6.052, 19.989], [-1.127, 8.172, 20.016], [-7.638, 4.642, 20.017], [-10.129, 6.774, 20.006], [-1.625, 1.788, 21.17], [-4.117, 3.91, 21.176], [-6.641, 6.06, 21.182], [-9.133, 8.186, 21.173], [0.394, 4.625, 21.15], [-2.158, 6.766, 21.166], [-4.625, 8.899, 21.192], [-7.12, 11.017, 21.17], [0.65, 2.161, 21.217], [-1.896, 4.249, 21.212], [-4.363, 6.413, 21.231], [-6.884, 8.545, 21.228], [2.636, 4.984, 21.204], [0.142, 7.103, 21.205], [-6.397, 3.569, 21.228], [-8.877, 5.724, 21.246]]}, "structure_relaxed_in_r2scan": {"lattice_angstrom": [[4.01, 5.671, 0.0], [-12.029, 5.671, 0.0], [4.687, -2.103, 37.412]], "species": ["Sc", "Sc", "Sc", "Sc", "Sc", "Sc", "Sc", "Sc", "H", "H", "H", "H", "H", "H", "H", "H", "H", "H", "H", "H", "H", "H", "H", "H", "H", "Sc", "Sc", "Sc", "Sc", "Sc", "Sc", "Sc", "Sc", "As", "As", "As", "As", "As", "As", "As", "Ga", "Ga", "Ga", "Ga", "Ga", "Ga", "Ga", "Ga", "As", "As", "As", "As", "Ga", "As", "Ga", "As", "Ga", "As", "Ga", "As", "Ga", "As", "Ga", "As", "Ga", "As", "Ga", "As", "Ga", "As", "Ga", "As", "Ga", "As", "Ga", "As", "Ga", "As", "Ga", "As", "Ga", "As", "Ga", "As", "Ga", "As", "Ga", "As", "Ga", "As", "Ga", "As", "Ga", "As", "Ga", "As", "Ga", "As", "Ga", "As", "Ga", "As", "Ga", "As", "Ga", "As", "Ga", "As", "As", "As", "As", "As", "Ga", "Ga", "Ga", "Ga", "Ga", "Ga", "Ga", "Ga", "As", "As", "As", "As", "As", "As", "As", "As", "Sc", "Sc", "Sc", "Sc", "Sc", "Sc", "Sc", "Sc", "H", "H", "H", "H", "H", "H", "H", "H", "H", "H", "H", "H", "H", "H", "H", "H", "Sc", "Sc", "Sc", "Sc", "Sc", "Sc", "Sc", "Sc", "H", "H", "H", "H", "H", "H", "H", "H", "H", "H", "H", "H", "H", "H", "H", "H", "Sc", "Sc", "Sc", "Sc", "Sc", "Sc", "Sc", "Sc", "H", "H", "H", "H", "H", "H", "H", "H", "H", "H", "H", "H", "H", "H", "H", "H", "Sc", "Sc", "Sc", "Sc", "Sc", "Sc", "Sc", "Sc", "H", "H", "H", "H", "H", "H", "H", "H", "H", "H", "H", "H", "H", "H", "H", "H"], "cartesian_positions_angstrom": [[-5.578, 7.774, -15.054], [-5.031, 2.859, -15.009], [-10.068, 7.089, -15.024], [-0.545, 3.571, -15.024], [1.473, 6.406, -14.983], [-3.041, 5.671, -15.008], [-7.554, 4.944, -15.022], [-8.074, 9.939, -15.023], [-2.005, 7.146, -13.941], [-4.538, 9.079, -13.914], [-1.789, 4.61, -13.853], [0.464, 5.046, -13.863], [-4.038, 4.2, -13.832], [-4.372, 6.778, -13.838], [-11.09, 5.782, -13.856], [-6.564, 6.424, -13.828], [-9.048, 8.418, -13.812], [-6.26, 3.833, -13.796], [-6.814, 8.736, -13.801], [-8.829, 6.088, -13.798], [0.731, 2.451, -13.768], [2.696, 5.425, -13.76], [-1.576, 2.144, -13.726], [0.228, 7.469, -13.657], [-3.008, 5.808, -12.719], [-5.807, 10.223, -12.872], [-5.249, 5.308, -12.701], [1.731, 3.905, -12.739], [-0.876, 6.05, -12.692], [-3.257, 8.018, -12.674], [-0.272, 1.123, -12.545], [-2.848, 3.238, -12.488], [-7.806, 7.37, -12.518], [-7.566, 4.67, -11.634], [-8.004, 9.906, -11.557], [-0.503, 3.773, -11.446], [-5.886, 7.164, -10.222], [-10.046, 7.279, -10.203], [1.804, 7.079, -10.203], [-2.093, 7.049, -10.194], [-3.96, 5.289, -10.209], [-0.11, 5.599, -9.791], [-8.038, 11.5, -9.73], [-7.995, 5.956, -9.666], [-5.934, 8.485, -8.114], [-2.097, 2.759, -8.072], [-1.975, 8.448, -8.109], [-10.043, 8.515, -8.062], [-4.029, 4.232, -8.0], [-7.975, 4.247, -7.954], [-7.998, 9.893, -7.943], [-0.071, 4.158, -7.896], [-8.019, 5.671, -6.015], [-6.015, 7.088, -6.015], [-4.01, 5.671, -6.015], [-2.005, 7.088, -6.015], [0.0, 0.0, -6.015], [-10.024, 7.088, -6.015], [0.0, 5.671, -6.015], [-2.005, 1.418, -6.015], [-6.015, 8.506, -4.01], [-8.019, 4.253, -4.01], [-6.015, 2.835, -4.01], [-4.01, 4.253, -4.01], [2.005, 2.835, -4.01], [-8.019, 9.924, -4.01], [-2.005, 2.835, -4.01], [0.0, 4.253, -4.01], [-8.019, 5.671, -2.005], [-6.015, 7.088, -2.005], [-4.01, 5.671, -2.005], [-2.005, 7.088, -2.005], [-12.029, 5.671, -2.005], [-10.024, 7.088, -2.005], [0.0, 5.671, -2.005], [-2.005, 1.418, -2.005], [-6.015, 8.506, 0.0], [-8.019, 4.253, 0.0], [-6.015, 2.835, 0.0], [-4.01, 4.253, 0.0], [2.005, 2.835, 0.0], [-8.019, 9.924, 0.0], [-2.005, 2.835, 0.0], [0.0, 4.253, 0.0], [-8.019, 5.671, 2.005], [-6.015, 7.088, 2.005], [-4.01, 5.671, 2.005], [-2.005, 7.088, 2.005], [0.0, 0.0, 2.005], [-10.024, 7.088, 2.005], [0.0, 5.671, 2.005], [-2.005, 1.418, 2.005], [-6.015, 8.506, 4.01], [-8.019, 4.253, 4.01], [-6.015, 2.835, 4.01], [-4.01, 4.253, 4.01], [-10.024, 8.506, 4.01], [-8.019, 9.924, 4.01], [-2.005, 2.835, 4.01], [0.0, 4.253, 4.01], [-8.019, 5.671, 6.015], [-6.015, 7.088, 6.015], [-4.01, 5.671, 6.015], [-2.005, 7.088, 6.015], [0.0, 0.0, 6.015], [-10.024, 7.088, 6.015], [0.0, 5.671, 6.015], [-2.005, 1.418, 6.015], [-0.057, 4.114, 7.916], [-8.064, 9.895, 7.938], [-7.988, 4.21, 7.929], [-3.951, 4.254, 7.973], [-1.918, 8.526, 8.038], [-6.025, 8.528, 8.052], [-10.05, 8.434, 8.116], [-2.054, 2.692, 8.147], [-4.002, 5.957, 9.689], [-7.98, 5.812, 9.723], [-8.037, 11.363, 9.835], [-0.13, 5.466, 9.874], [-1.921, 7.225, 10.135], [-6.011, 7.269, 10.136], [-10.024, 7.126, 10.243], [1.806, 6.937, 10.284], [-0.396, 3.523, 11.553], [-8.046, 9.727, 11.667], [-7.63, 4.487, 11.724], [-3.369, 5.137, 11.873], [-7.868, 7.126, 12.69], [-0.269, 0.859, 12.733], [-3.435, 7.705, 12.766], [-2.785, 2.817, 12.737], [-0.897, 5.707, 12.865], [1.737, 3.644, 12.951], [-5.861, 9.962, 13.046], [-5.493, 4.916, 13.168], [0.158, 7.122, 13.892], [-6.877, 8.477, 13.998], [0.705, 2.186, 13.981], [-8.883, 5.787, 14.019], [-1.552, 1.817, 13.992], [2.688, 5.136, 13.996], [-9.063, 8.13, 14.029], [-2.161, 6.772, 14.055], [-7.13, 11.156, 14.075], [-2.441, 9.068, 14.065], [-1.854, 4.275, 14.041], [-4.63, 8.777, 14.092], [-4.444, 6.431, 14.085], [-6.733, 6.165, 14.109], [0.422, 4.72, 14.088], [-4.123, 3.779, 14.124], [1.424, 6.081, 15.212], [-8.116, 9.65, 15.274], [-10.116, 6.795, 15.232], [-1.134, 8.136, 15.244], [-3.149, 5.298, 15.264], [-0.586, 3.262, 15.269], [-7.673, 4.614, 15.317], [-5.66, 7.467, 15.268], [-9.105, 8.205, 16.394], [0.406, 4.67, 16.398], [-2.15, 6.732, 16.405], [-4.632, 8.861, 16.43], [-7.125, 11.055, 16.405], [-1.595, 1.831, 16.38], [-4.134, 3.888, 16.418], [-6.668, 6.056, 16.423], [-6.905, 8.543, 16.477], [2.654, 5.034, 16.454], [0.148, 7.11, 16.457], [-6.396, 3.526, 16.476], [-8.889, 5.733, 16.477], [0.65, 2.172, 16.456], [-1.87, 4.275, 16.454], [-4.383, 6.4, 16.477], [-0.351, 0.762, 17.629], [-2.87, 2.861, 17.634], [-5.394, 4.98, 17.614], [-7.886, 7.13, 17.663], [1.652, 3.591, 17.621], [-0.865, 5.694, 17.617], [-3.388, 7.809, 17.66], [-5.884, 9.963, 17.62], [2.652, 5.006, 18.784], [0.128, 7.116, 18.789], [-6.384, 3.56, 18.8], [-8.893, 5.706, 18.795], [0.652, 2.166, 18.791], [-1.87, 4.278, 18.788], [-4.399, 6.4, 18.796], [-6.872, 8.542, 18.8], [-7.127, 11.032, 18.854], [-1.616, 1.8, 18.852], [-4.137, 3.915, 18.848], [-6.626, 6.052, 18.861], [-9.142, 8.2, 18.858], [0.391, 4.643, 18.843], [-2.117, 6.751, 18.852], [-4.64, 8.893, 18.864], [-0.612, 3.22, 20.003], [-3.135, 5.336, 19.991], [-5.634, 7.474, 20.031], [-8.126, 9.61, 20.004], [1.392, 6.054, 19.999], [-1.126, 8.173, 20.04], [-7.638, 4.641, 20.002], [-10.133, 6.776, 20.008], [-1.612, 1.791, 21.171], [-4.117, 3.922, 21.177], [-6.643, 6.056, 21.183], [-9.135, 8.192, 21.184], [0.4, 4.626, 21.155], [-2.152, 6.75, 21.169], [-4.631, 8.912, 21.193], [-7.118, 11.024, 21.179], [0.652, 2.162, 21.235], [-1.894, 4.259, 21.225], [-4.366, 6.404, 21.242], [-6.884, 8.557, 21.244], [2.645, 4.992, 21.23], [0.142, 7.1, 21.218], [-6.4, 3.579, 21.235], [-8.881, 5.718, 21.259]]}}], "notes_on_the_results": {"notes": ["in cells 3 and 4 the two interfaces together are rich in the semiconductor's anions, as the search could choose among a face's endings and add atoms; a real contact with fewer to draw on could have another barrier", "in 1 of its 4 cells the two crystals have mixed, so the interface isn't abrupt: the barrier there is that of the mixed layer found, and not of the contact's own crystal and face, and the interface energy includes the heat of that reaction, as far as this thin cell and short search let it go", "the search could add or remove atoms at the chemical potentials given, as if from a reservoir, and the interface energy includes what that gained; had the two crystals been their only source, with pure elements left over, the same cells would give 1.31 J/m², or less if those elements reacted in turn", "the calculated gap is 0.2 to 0.4 eV narrower than the measured one"]}, "run_times": ["structure search with the learned potential PET-MAD, 7 runs (119 to 311 atoms): 565 to 2,232 s each on 16 vCPUs (AMD EPYC, Intel Xeon).", "r²SCAN relaxation in our DFT code, 4 runs (119 to 224 atoms): 71 to 415 s each on 16 vCPUs (AMD EPYC, Intel Xeon).", "r²SCAN single point in our DFT code (188 atoms): 311 s on 60 vCPUs (AMD EPYC).", "r²SCAN single point in our DFT code, 2 runs (119 to 169 atoms): 161 to 220 s each on 16 vCPUs (AMD EPYC, Intel Xeon).", "r²SCAN single point in our DFT code (224 atoms): 120 s on 60 vCPUs (AMD EPYC)."]}